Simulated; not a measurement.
{"formula": "HgIn2S4", "space_group": "Fd-3m", "property": "relaxed structure and ground state", "method": {"name": "PBEsol", "program": "VASP 6.6.1", "in_general": "The crystal is relaxed with density functional theory in VASP, a plane-wave PAW code, using PBEsol, a GGA functional, with spin. DFT starts from a learned potential's guess (PET-MAD or PET-OMat) where that lies near the starting structure, and from the starting structure too where the guess goes far. A few collinear magnetic orders are tried wherever a moment survives, and the relaxation keeps the starting symmetry unless such an order lowers it. All this is at 0 K, for perfectly ordered crystals, without zero-point energy, spin–orbit coupling, a Hubbard U or long-range dispersion forces. VASP gives the energies, forces and stresses, and our own optimiser moves the atoms and the cell, with the stress corrected for the finite cutoff."}, "values": {"volume_Å3_per_atom": 22.97, "density_g_per_cm3": 5.77, "formation_energy_eV_per_atom": -0.505, "band_gap_eV": 0.45, "least_direct_gap_eV": 0.71, "magnetic_order": "none"}, "structure": {"origin_choice": 2, "cell": {"a": 10.875}, "sites": [["Hg", "8a", 0.125, 0.125, 0.125], ["In", "16d", 0.5, 0.5, 0.5], ["S", "32e", 0.2598, 0.2598, 0.2598]], "relaxed_in": "PBEsol", "starting_structure": "a measured one from the Crystallography Open Database", "before_relaxation": {"space_group": "Fd-3m", "origin_choice": 2, "cell": {"a": 10.812}, "sites": [["Hg", "8a", 0.125, 0.125, 0.125], ["In", "16d", 0.5, 0.5, 0.5], ["S", "32e", 0.263, 0.263, 0.263]]}}, "measured": ["Measured at an unlisted temperature: a = 10.812 Å (Hahn and Klingler, Zeitschrift für anorganische und allgemeine Chemie, 1950; COD 9012324). The relaxed volume is 1.8% larger. In the measured cell, the relaxed fractional coordinates put every atom within 0.06 Å of its measured place."], "notes_on_the_results": {"notes": ["Relaxed HgIn₂S₄: space group Fd-3m, 14 atoms in the primitive cell, 22.97 Å³ per atom, 5.77 g/cm³", "Neighbours: Hg has 4 S at 2.54 Å [HgS₄ tetrahedron]. In has 6 S at 2.62 Å [InS₆ octahedron, angles 85 to 95°]. S has 1 Hg at 2.54 Å and 3 In at 2.62 Å. The shortest In–In distance is 3.84 Å.", "Formation energy: −0.505 eV per atom, from solid Hg (space group R-3m), tetragonal In (space group I4/mmm) and orthorhombic S₈ (space group Fddd).", "Magnetism: no moments survive from a start with parallel spins.", "Band gap (PBEsol): 0.45 eV, indirect, from a point near k = (0.56, 0.56, 0) to Γ. The least direct gap is 0.71 eV, at Γ. Here k is in the reciprocal axes of the conventional cell."]}, "run_times": {"this_calculation": ["VASP, PBEsol single point, 2 runs (14 atoms): 54 s (4×4×4 k-mesh) and 55 s (16 k-points, spin-polarised, light settings) on 16 vCPUs.", "The learned potential PET-OMat, finite-difference Hessian to precondition DFT's relaxation (14 atoms): 10 s on 4 vCPUs (AMD EPYC).", "VASP, PBEsol relaxation (14 atoms, 3×3×3 k-mesh, 3 steps): 67 s on 16 vCPUs (Intel Xeon).", "VASP, PBEsol single point with band energies (14 atoms, 4×4×4 k-mesh, bands at 42 k-points): 3.2 min on 16 vCPUs (Intel Xeon).", "Together these used 99 vCPU-minutes."]}}